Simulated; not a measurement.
{"formula": "Ni12Pt3Cu", "space_group": "P4/mmm", "property": "orbital make-up of the electronic states", "method": {"name": "r²SCAN, with Löwdin's projections of the states", "program": "our DFT code", "known_error": "In our tests on 61 crystals, our DFT code and VASP agreed within 0.05 eV on a centre and 1 point on a share nine times in ten, but another choice of orbitals often changes a share by 10 to 60% of itself, and typically moves a centre by 0.1 eV, or by 0.3 for an early metal's d and 0.7 for a metal's p."}, "notes": ["Our DFT code projects the states on free atoms' orbitals, made orthogonal by Löwdin's method, and our own script averages over energy, so counts and shares are approximate.", "A shell's centre is the mean energy of the middle 80% of its filled states, over all its element's atoms, and its marks are the means around their 10% and 90% points. Its count includes its share of the bonds, so a formally empty shell has one too.", "Energies are from the Fermi level, and states are counted down to −12 eV. A shell may have gaps between its marks, so its centre is a mean and needn't be a level. Weight in a distant band can pull a mark far out, and the centre too.", "Densities of states are of both spins, and are converged to about 5%, except beside narrow peaks and in dips. Those at the Fermi level are averaged over about 0.1 eV, so beside a steep edge they take in its tail.", "The rest of the states lies in shells that aren't named, such as most elements' outer s, or in no orbital, as between the atoms. Most metals' empty p shells aren't projected on, so their neighbours' counts and shares take in part of that weight.", "These states are calculated without spin–orbit coupling, which would split Pt 5d.", "The remaining notes are on the crystal's structure and ground state.", "r²SCAN can give a metal moments that are too large, or that the real one lacks, and can choose the wrong order."], "values": {"filled_shells": {"Ni 3d": {"electrons_per_atom": 8.8, "centre_eV": -2.16, "lower_mark_eV": -4.4, "upper_mark_eV": -0.7}, "Pt 5d": {"electrons_per_atom": 9.0, "centre_eV": -4.05, "lower_mark_eV": -5.9, "upper_mark_eV": -1.1}, "Cu 3d": {"electrons_per_atom": 9.7, "centre_eV": -2.99, "lower_mark_eV": -4.4, "upper_mark_eV": -1.3}}, "states_at_the_fermi_level_per_eV_per_atom": 1.1, "mean_states_per_eV_per_atom_in_ranges_from_the_fermi_level": {"−1.5 to 0 eV": 1.77, "−0.3 to 0 eV": 1.06, "0 to 0.3 eV": 1.18, "0 to 1.5 eV": 0.63}, "shares_at_the_fermi_level_percent": {"Ni 3d": 82, "Pt 5d": 9, "Cu 3d": 1, "the rest": 8}, "states_at_the_fermi_level_per_eV_per_atom_of_its_element": {"Ni 3d": 1.21, "Pt 5d": 0.51, "Cu 3d": 0.26}}, "structure": {"cell": {"a": 3.605, "c": 14.273}, "sites": [["Ni", "1a", 0, 0, 0], ["Ni", "1b", 0, 0, 0.5], ["Ni", "2g", 0, 0, 0.2547], ["Ni", "4i", 0, 0.5, 0.1279], ["Ni", "4i", 0, 0.5, 0.3817], ["Pt", "1c", 0.5, 0.5, 0], ["Pt", "2h", 0.5, 0.5, 0.2552], ["Cu", "1d", 0.5, 0.5, 0.5]], "relaxed_in": "r²SCAN", "starting_structure": "a calculated one from the Alexandria database"}, "ground_state": {"method": "r²SCAN", "program": "our DFT code", "energy_above_hull_meV_per_atom": 20, "magnetic_order": "ferromagnetic"}, "notes_on_the_results": {"notes": ["Within 1.5 eV of the Fermi level the density of states, per eV and atom and averaged over about 0.1 eV, is highest (2.67) at −1.25 eV. Within 1.5 eV of the Fermi level it is lowest (0.26) at the upper end of that range."]}, "run_times": {"this_property": ["Our DFT code, r²SCAN single point with density of states (16 atoms, 300 k-points, 1,620-point k-mesh for the density of states, spin-polarised): 67 s on 16 vCPUs (AMD EPYC)."]}}